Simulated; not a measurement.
{"formula": "Ca4MgZn", "space_group": "F-43m", "property": "relaxed structure and formation energy", "method": {"name": "r²SCAN", "program": "dft", "known_error": "On alloys and other crystals with few anions or none in our tests, it missed measured formation enthalpies by 0.05 eV per atom and volumes by 1.5% on average. Its competing phases and elements may have used any of our builds. Put on one zero, their energies agreed within 0.13 meV per atom in nine of ten, but about one magnetic run in fifty ended in another state."}, "notes": ["A learned potential took the relaxation's first steps, and DFT finished it. No distortion of lower symmetry was looked for, except any that an order of spins or orbitals brings, so the crystal may be unstable against one.", "The hull is built from a list of measured and predicted phases of these elements, in the same method. Most of those were relaxed by a learned potential and then loosely by DFT, which in a few left the potential's cell as it was.", "The states at the Fermi level are averaged over about 0.1 eV.", "A label such as Ca1 counts that element's sites, in the structure's order.", "The formation energy is relative to fcc Ca, hcp Mg and hcp Zn."], "caution": "Some of these results are doubtful; see the notes after them.", "structure": {"cell": {"a": 14.736}, "sites": [["Ca", "16e", 0.1011, 0.1011, 0.1011], ["Ca", "24f", 0.3087, 0, 0], ["Ca", "24g", 0.5551, 0.25, 0.25], ["Mg", "16e", 0.3271, 0.3271, 0.3271], ["Zn", "16e", 0.8926, 0.8926, 0.8926]], "relaxed_in": "r²SCAN", "before_relaxation": {"source": "a guess, made by putting other elements into another crystal's structure, and relaxing or resizing it with learned potentials", "space_group": "F-43m", "cell": {"a": 14.783}, "sites": [["Ca", "16e", 0.1006, 0.1006, 0.1006], ["Ca", "24f", 0.3092, 0, 0], ["Ca", "24g", 0.5553, 0.25, 0.25], ["Mg", "16e", 0.3267, 0.3267, 0.3267], ["Zn", "16e", 0.8914, 0.8914, 0.8914]]}}, "values": {"formation_energy_eV_per_atom": -0.121, "energy_above_hull_meV_per_atom": 0, "cohesive_energy_eV_per_atom": 2.04, "band_gap_eV": 0.0, "states_at_fermi_level_per_eV_per_atom": 0.81, "unenhanced_sommerfeld_coefficient_mJ_per_K2_per_mol_of_atoms": 1.9, "density_g_per_cm3": 2.08, "volume_Å3_per_atom": 33.34, "magnetic_order": "ferromagnetic", "kind_of_order_is_decided_in_this_method": true, "net_moment_μB_per_formula_unit": 0.09, "dimensions_of_bonding": 3, "is_polar": false, "nearest_neighbours_Å": {"Ca–Zn": 3.07, "Mg–Mg": 3.21, "Ca–Mg": 3.61}, "neighbours": {"Ca1": "3 Zn at 3.07 Å, 3 Mg at 3.65 Å and 6 Ca (3 at 3.71 and 3 at 3.86 Å)", "Ca2": "2 Mg at 3.61 Å, 10 Ca (2 at 3.71, 4 at 3.87 and 4 at 3.99 Å) and 2 Zn at 3.72 Å", "Ca3": "2 Zn at 3.07 Å (151° apart), 2 Mg at 3.72 Å and 6 Ca (2 at 3.86 and 4 at 3.87 Å)", "Mg": "3 Mg at 3.21 Å and 9 Ca (3 at 3.61, 3 at 3.65 and 3 at 3.72 Å) [icosahedron]", "Zn": "9 Ca (6 at 3.07 and 3 at 3.72 Å)"}, "lowest_mixture_of_other_formulas": [{"formula": "Ca2Zn", "space_group": "I4/mmm", "share_of_atoms": 0.5, "formation_energy_eV_per_atom": -0.171, "structure_is_by_analogy": true}, {"formula": "CaMg2", "space_group": "P6_3/mmc", "share_of_atoms": 0.25, "formation_energy_eV_per_atom": -0.131, "structure_is_from": "the Materials Project"}, {"formula": "Ca", "share_of_atoms": 0.25}], "energy_above_that_mixture_meV_per_atom": -3}, "notes_on_the_results": {"notes": ["Learned potentials relaxed some other structures of this formula and put them higher, and DFT didn't calculate them, so one may still be lower. The nearest is in space group P4/mmm, and is estimated to lie about 15 meV per atom higher.", "The relaxed crystal is itself among the listed phases, one built by analogy with a form of Ca₄MgAu.", "DFT often gives a metal weak moments that the real one lacks, so this one's may not be real."]}, "run_times": {"relaxation_and_ground_state": ["The learned potential PET-MAD, first guess at the structure, which DFT may not use (24 atoms): 9 s on 4 vCPUs (Intel Xeon).", "r²SCAN single point, 2 runs (24 atoms): 24 s (4×4×4 k-mesh, light settings) and 64 s (16 k-points, spin-polarised) on 4 vCPUs (AMD EPYC).", "r²SCAN single point, 8 runs: from 14 s (24 atoms, 5×5×5 k-mesh) to 2.6 min (24 atoms, 4×4×4 k-mesh, spin-polarised, light settings) on 16 vCPUs (AMD EPYC), summing to 9.7 min.", "r²SCAN relaxation, 2 runs (24 atoms, 4×4×4 k-mesh): 14 s (3 steps) and 1.7 min (spin-polarised, 5 steps) on 16 vCPUs (AMD EPYC).", "r²SCAN single point with band energies (24 atoms, 5×5×5 k-mesh, bands at 32 k-points, spin-polarised): 2.1 min on 16 vCPUs (AMD EPYC).", "Together these used 3.8 vCPU-hours."]}}